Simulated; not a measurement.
{"property": "how strain changes a hop's barrier", "host": "rock-salt ZrN", "formula": "ZrN", "defect": "Cu on a site of Zr paired with a vacancy of Zr", "symbol": "Cu_Zr–v_Zr", "method": "Plane-wave PAW DFT, in a supercell of 128 sites with 4×4×4 k-points, Methfessel–Paxton smearing of 0.2 eV and the defect's own symmetry, at 0 K and without vibrations, dispersion or spin–orbit coupling. The starts are the lowest form and the highest saddle of the lowest path for long-range travel that a search with elastic bands had found in r²SCAN, without strain and with an older build. That path keeps the vacancy within 4.6 Å of the guest. PBEsol relaxed the atoms to 0.005 eV/Å without strain, and to 0.01 at each strain of the series. The saddle, to twice those forces, came from a minimum-mode search on 2×2×2 k-points that tested its curvature and order once but not its ends, and was mostly followed by relaxations across that mode and our own Newton steps along it. r²SCAN and RPBE each moved the atoms again, without strain. Each method has its own lattice and elastic constants, and its cutoff's middle is 510 eV in PBEsol, 570 eV in r²SCAN and 510 eV in RPBE. Each relaxed cell was searched for lower electronic states of that symmetry. A strained one starts from the unstrained structure and magnetic order, so another form may come lower under strain. Dipoles come from the stress less the perfect supercell's, averaged over the defect's own symmetry.", "known_error": "This kind missed its check against measurements. The main methods missed five measured migration volumes, all small and four of them in metals, by 93% of their mean size on average, and one in its sign. PBEsol came within 15% on average of ten activation volumes of diffusion in Cu, Ag, Au and Al, but those are mostly the vacancy's formation. Five interstitials' anisotropies at rest in bcc metals came within 4% on average, though four were measured only as one range. No compound or saddle's anisotropy was checked. The k-mesh suits the barrier and the migration volume, in which its error mostly cancels, but is coarse for each state's own relaxation volume and dipole. ", "definitions": "Strain and stress are positive in tension. The conventional cell's a lies along x and its b in the plane of x and y, and tensors are listed as xx, yy, zz, yz, xz and xy. The elastic dipole is minus the formation energy's slope in the strain, with the atoms' chemical potentials fixed. The relaxation volume is that energy's slope in the pressure, where 1 Å³ is 6.24 meV/GPa. It's the crystal's change of volume at a fixed number of sites. An atom's listed neighbours are only its nearest, and may leave out bonds that are over about a tenth longer. So these volumes and the series leave out the new site that a vacancy's atom may take elsewhere, which its formation volume and enthalpy would include. The barrier is the saddle's energy over the lowest form's, which needn't lie beside it, and leaves out the defect's formation. The migration dipole is the saddle's less the mean over the lowest form's orientations, and a positive migration volume means that pressure raises the barrier. Under biaxial strain the crystal is a film on the named plane with a free face, and under uniaxial stress a bar along the named direction with free sides, both by linear elasticity. Slopes are for the printed orientation under each equivalent plane or direction. The series takes at each sign the one that lowers the energy most, as if the defect could turn, and does so for the form and the saddle separately, so it gives the easiest copy of this hop, which needn't be enough for long-range travel. The barrier's slopes hold only while a strain splits the lowest form's orientations by less than kT.", "notes": ["The series changes the barrier by more than the margin at which the search met another form. No such rival was strained, so at the larger strains this needn't be the barrier to travel.", "The series has no value for the saddle at a biaxial strain of -2%, since the search left this saddle."], "host_crystal": {"space_group": "Fm-3m", "a_b_c_Å": {"PBEsol": [4.552, 4.552, 4.552], "r²SCAN": [4.586, 4.586, 4.586], "RPBE": [4.619, 4.619, 4.619]}, "volume_per_atom_Å3": {"PBEsol": 11.79, "r²SCAN": 12.06, "RPBE": 12.32}, "bulk_modulus_GPa": {"PBEsol": 269, "r²SCAN": 262, "RPBE": 237}, "elastic_constants_in_PBEsol_GPa": {"C11": 582, "C12": 112, "C44": 124}}, "lowest_form": {"structure_in_PBEsol": {"point_group_within_0.04_Å": "mmm", "in_words": "One Cu lies between the sites, with 2 N at 1.81 Å. A site of Zr, which in the perfect crystal has 6 neighbours at a mean 2.28 Å, is empty, with 6 N at 2.35 to 2.42 Å from its middle. A second has the same distances.", "nearest_atoms_Å": ["Cu 0.00 0.00 0.00", "N 1.28 -1.28 0.00", "N -1.28 1.28 0.00", "N 3.49 1.14 0.00", "N -1.14 -3.49 0.00", "N 1.14 3.49 0.00", "N -3.49 -1.14 0.00", "N 1.15 1.15 2.36", "N -1.15 -1.15 2.36", "N 1.15 1.15 -2.36", "N -1.15 -1.15 -2.36"]}, "Bader_charges_and_volumes_in_PBEsol": "Cu +0.46 e and 13.0 Å³; the perfect host's N -1.87 e and 12.0 Å³; the perfect host's Zr +1.87 e and 11.6 Å³", "elastic_dipole_eV": {"PBEsol": [-1.5, -1.5, -1.8, 0.0, 0.0, -0.9], "r²SCAN": [-2.0, -2.0, -1.4, 0.0, 0.0, -0.7], "RPBE": [-1.0, -1.0, -0.5, 0.0, 0.0, -0.7]}, "relaxation_volume_Å3": {"PBEsol": -1.0, "r²SCAN": -1.1, "RPBE": -0.6}}, "saddle": {"structure_in_PBEsol": {"point_group_within_0.04_Å": "1", "in_words": "One Cu has 2 N at 1.98 to 2.00 Å and 1 N at 2.21 Å, and lies 0.61 Å from a site of Zr, which in the perfect crystal has 6 neighbours at a mean 2.28 Å. One Zr lies between the sites, with 3 N at 1.97 to 2.12 Å. A site of Zr, which in the perfect crystal has 6 neighbours at a mean 2.28 Å, is empty, with 6 N at 2.21 to 2.52 Å from its middle. A site of Zr, which in the perfect crystal has 6 neighbours at a mean 2.28 Å, is empty, with 6 N at 2.28 to 2.52 Å from its middle. The host's other largest moves are N by 0.40 Å.", "nearest_atoms_Å": ["Cu -1.88 -0.71 -1.19", "Zr 0.20 -0.03 0.48", "N 1.08 -0.99 -1.01", "N -3.81 -0.77 -0.77", "N -1.42 -0.78 -3.14", "N 0.82 1.61 1.59", "N -1.48 -0.72 1.56", "N -1.36 1.36 -0.63", "N 3.12 -0.76 1.47", "N 0.84 -3.06 1.48", "N 0.83 -0.76 3.81", "N 3.18 1.50 -0.79", "N 0.84 3.85 -0.77", "N 0.84 1.50 -3.13"]}, "Bader_charges_and_volumes_in_PBEsol": "Cu +0.46 e and 10.8 Å³; Zr +2.06 e and 12.7 Å³", "elastic_dipole_eV": {"PBEsol": [2.9, -1.3, 4.3, 7.8, -4.5, -1.9], "r²SCAN": [2.7, -0.6, 3.7, 7.6, -4.7, -1.8], "RPBE": [3.9, 0.7, 4.6, 7.1, -4.1, -1.9]}, "relaxation_volume_Å3": {"PBEsol": 1.2, "r²SCAN": 1.2, "RPBE": 2.1}}, "hop": {"largest_moves_between_its_ends": "Cu by (-1.6, -1.5, -0.4) Å and Zr by (-0.8, 1.0, -1.3) Å", "barrier_eV": {"PBEsol": 3.13, "r²SCAN": 3.09, "RPBE": 2.92}, "migration_dipole_eV": {"PBEsol": [4.5, 0.4, 5.9, 7.8, -4.5, -1.9], "r²SCAN": [4.5, 1.2, 5.5, 7.6, -4.7, -1.8], "RPBE": [4.8, 1.5, 5.5, 7.1, -4.1, -1.9]}, "migration_volume_Å3": {"PBEsol": 2.1, "r²SCAN": 2.3, "RPBE": 2.7}, "slopes_of_the_barrier": {"meV_per_%_of_biaxial_strain": {"(0 0 1)": {"PBEsol": -26, "r²SCAN": -34, "RPBE": -40}, "(0 1 0)": {"PBEsol": -102, "r²SCAN": -95, "RPBE": -96}, "(1 0 0)": {"PBEsol": -45, "r²SCAN": -48, "RPBE": -49}}, "meV_per_%_of_strain_under_uniaxial_stress": {"[1 0 0]": {"PBEsol": -35, "r²SCAN": -33, "RPBE": -36}, "[0 1 0]": {"PBEsol": 13, "r²SCAN": 5, "RPBE": 3}, "[0 0 1]": {"PBEsol": -51, "r²SCAN": -45, "RPBE": -43}}}, "classical_rates_with_an_assumed_prefactor_of_1e13_per_s": {"at_400_°C": {"log10_of_hops_per_s": {"PBEsol": -10.5, "r²SCAN": -10.2, "RPBE": -8.8}, "factor_at_1_GPa_of_pressure": {"PBEsol": 0.79, "r²SCAN": 0.78, "RPBE": 0.75}, "range_of_the_methods_in_decades": 1.6}}}, "agreement_of_the_methods": "Each of the defect's volumes and slopes has 3 methods. Of the 9 that aren't close to zero, they agree on every sign, and their range is a median 20% of the largest size.", "series_in_PBEsol": {"hydrostatic_pressure": {"volume_change_%": [-1.5, 0.0, 1.5], "pressure_GPa": [4.17, 0.0, -3.89], "lowest_form": {"mean_distance_from_Cu_to_its_2_nearest_N_Å": [1.804, 1.812, 1.82], "mean_distance_from_an_empty_site_of_Zr_to_its_neighbours_Å": [2.362, 2.379, 2.396]}, "saddle": {"mean_distance_from_Cu_to_its_3_nearest_N_Å": [2.125, 2.064, 2.038], "mean_distance_from_an_empty_site_of_Zr_to_its_neighbours_less_any_that_has_left_its_site_Å": [2.338, 2.354, 2.372]}, "barrier_eV": [3.181, 3.134, 3.075]}, "biaxial_strain_on_(0 0 1)_unless_another_is_named": {"strain_%": [-2.0, -1.0, 0.0, 1.0, 2.0], "stress_GPa": [-14.84, -6.95, 0.0, 6.1, 11.43], "volume_change_per_unit_strain": 1.61, "lowest_form": {"plane": ["(0 1 0)", "(0 1 0)", null, "(0 0 1)", "(0 0 1)"], "mean_distance_from_Cu_to_its_2_nearest_N_Å": [1.808, 1.81, 1.812, 1.832, 1.851], "mean_distance_from_an_empty_site_of_Zr_to_its_neighbours_Å": [2.34, 2.359, 2.379, 2.395, 2.411]}, "saddle": {"plane": [null, "(0 0 1)", null, "(0 1 0)", "(0 1 0)"], "mean_distance_from_Cu_to_its_3_nearest_N_Å": [null, 2.1, 2.064, 2.054, 2.062], "mean_distance_from_an_empty_site_of_Zr_to_its_neighbours_less_any_that_has_left_its_site_Å": [null, 2.338, 2.354, 2.371, 2.388]}, "barrier_eV": [null, 3.14, 3.134, 3.012, 2.848]}, "uniaxial_stress_along_[1 0 0]_unless_another_is_named": {"strain_%": [-1.0, 0.0, 1.0], "stress_GPa": [-5.77, 0.0, 5.15], "volume_change_per_unit_strain": 0.68, "lowest_form": {"direction": ["[0 0 1]", null, "[1 0 0]"], "mean_distance_from_Cu_to_its_2_nearest_N_Å": [1.818, 1.812, 1.82], "mean_distance_from_an_empty_site_of_Zr_to_its_neighbours_Å": [2.369, 2.379, 2.385]}, "saddle": {"direction": ["[0 1 0]", null, "[0 0 1]"], "mean_distance_from_Cu_to_its_3_nearest_N_Å": [2.09, 2.064, 2.048], "mean_distance_from_an_empty_site_of_Zr_to_its_neighbours_less_any_that_has_left_its_site_Å": [2.346, 2.354, 2.362]}, "barrier_eV": [3.106, 3.134, 3.074]}}, "run_times": ["PBEsol relaxation and search for lower states of the perfect supercell, in the DFT code (128 atoms): 78 s on 32 vCPUs (AMD EPYC).", "PBEsol relaxation and search for lower states, in the DFT code (127 atoms): 884 s on 32 vCPUs (Intel Xeon).", "PBEsol relaxations and searches for lower states under strain of the perfect supercell, in the DFT code, 6 runs (128 atoms): 150 to 630 s each on 32 vCPUs (AMD EPYC, Intel Xeon).", "PBEsol relaxations and searches for lower states under strain, in the DFT code, 3 runs (127 atoms): 598 to 1,493 s each on 32 vCPUs (AMD EPYC, Intel Xeon).", "PBEsol saddle search, in the DFT code (127 atoms): 864 s on 32 vCPUs (Intel Xeon).", "PBEsol saddle search and search for lower states, in the DFT code (127 atoms): 1,396 s on 32 vCPUs (Intel Xeon).", "PBEsol saddle searches and searches for lower states under strain, in the DFT code, in which at least one calculation stopped for want of memory, 3 runs (127 atoms): 641 to 1,504 s each on 32 vCPUs (Intel Xeon).", "PBEsol saddle searches and searches for lower states under strain, in the DFT code, 3 runs (127 atoms): 1,099 to 6,570 s each on 32 vCPUs (AMD EPYC).", "r²SCAN relaxation and search for lower states of the perfect supercell, in the DFT code (128 atoms): 92 s on 32 vCPUs (AMD EPYC).", "r²SCAN relaxation and search for lower states, in the DFT code (127 atoms): 614 s on 32 vCPUs (AMD EPYC 9755).", "r²SCAN saddle search and search for lower states, in the DFT code (127 atoms): 2,316 s on 32 vCPUs (AMD EPYC 9755).", "RPBE relaxation and search for lower states of the perfect supercell, in the DFT code (128 atoms): 78 s on 32 vCPUs (Intel Xeon).", "RPBE relaxation and search for lower states, in the DFT code (127 atoms): 414 s on 32 vCPUs (AMD EPYC 9755).", "RPBE saddle search and search for lower states, in the DFT code (127 atoms): 1,372 s on 32 vCPUs (AMD EPYC 9755)."]}